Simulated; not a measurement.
{"property": "capture of carriers at a defect's level", "host": "α-quartz SiO₂", "formula": "SiO2", "space_group": "P3_221", "defect": "Ge on a site of Si next to P on a site of Si", "symbol": "Ge_Si–P_Si", "level": "(+1/0)", "series": ["Capture at the levels of Ge_Si–P_Si in α-quartz SiO₂", "Capture at the (+1/0) level of Ge_Si in α-quartz SiO₂, alone and with a neighbouring defect", "Capture at the (+1/0) level of P_Si in α-quartz SiO₂, alone and with a neighbouring defect"], "method": "Every value is calculated by DFT, and not measured, in our plane-wave PAW DFT code. Each is under its method's name: the screened hybrid HSE06; DD-r²SCAN, which is r²SCAN with a share of 1/ε∞ = 0.417 of unscreened exact exchange; the middle-range hybrid HISS; or plain r²SCAN, whose gap is too narrow. The cell has 144 sites, on r²SCAN's lattice, with one mean-value k-point and smooth cutoffs centred on 510 eV (HSE06 and HISS) and 540 eV (DD-r²SCAN and r²SCAN). Each charge's start came from a search of many sites, shapes and spins in r²SCAN and HSE06, on an earlier build. HSE06 relaxed those starts. To find two states that a downhill path joins, one charge's structure is then given the other charge and relaxed. Each method relaxed both states at those spins, and followed each along the line through the minima, with closed shells kept unpolarised. Lower electronic states were searched for at both minima's structures, and not at the other points. The points take a looser SCF tolerance than the default, which moved a test's energy by under 0.2 meV. Where the carrier leaves its orbital on the defect, the difference of the two curves is extended as a straight line. Levels have Kumagai and Oba's correction (Phys. Rev. B 89, 195205), and count from that method's own band edges. The ions beyond the cell are added, as a second vibration that a point charge displaces, to the relaxation energies, Huang–Rhys factors, light, barriers and cross-sections. Cross-sections follow Alkauskas, Yan and Van de Walle (Phys. Rev. B 90, 075202), on each method's anharmonic curves. All take HSE06's electron–phonon coupling with the bands within 26 meV of the edge, uncorrected for the cell's charge, and a point charge's Sommerfeld factor at HSE06's harmonic mean mass. That analysis is by our own code. There is no spin–orbit coupling, dispersion term, vibrational entropy or narrowing of the gap by vibrations.", "lab_check": {"result": "This kind missed most of the marks that were set before it was compared with measurements. Only its levels passed. The figures are HSE06's, mostly for Si, Ge and GaN, and no gate oxide or silicon nitride was checked.", "levels": "Passed in HSE06 and DD-r²SCAN, and missed in the other two. 55 of 57 were found, and missed by 0.13 eV on average (10% of the gap), and by up to 0.67. DD-r²SCAN's missed by 0.13, HISS's by 0.18 and r²SCAN's by 0.28. Differences within a host missed by 0.14 eV, which is 90% of their mean size, though those over 0.2 eV had the right sign in 93% of pairs. The only three in oxides (Ga₂O₃ and ZnO) were all about 0.4 eV too shallow (34 to 71% of their depth). HSE06's gaps of GaN and AlN are 8% too narrow, and the other hybrids' 5 to 16% too wide. Oxides' gaps may be further off.", "relaxation_energies": "Missed. 20 were too large by 0.17 eV on average (53% of the measured mean), as an offset and not a factor, and the other hybrids' were larger still. In GaN about 0.07 eV of that comes from how the measured ones are defined. Changes within a host were good to 28%, and those over 0.1 eV had the right sign in 96% of pairs. Ten phonon energies were 37% too low, largely as they leave out the ions beyond the cell.", "light": "Missed. All 16 energies were too low, by 0.45 eV on average (17%; DD-r²SCAN's missed by 12% and HISS's by 11%) and by up to 1.3 in ZnO, though changes over 0.2 eV within a host all had the right sign. Ten widths in GaN were within 11% on average, but their order was unreliable.", "cross_sections": "Missed badly. 30 of 44 got a value. The 16 that release under three times their relaxation energy were off by a median factor of 10, and by up to 10⁵. The other 14 were off by a median factor of about 6,000, and by up to 10¹⁰ or more, nearly all too low, as were all 7 at attractive centres.", "barriers": "Missed. The cross-sections' own had a value for only 11, which missed by 0.02 eV on average, or as much as their size. Of the 16 classical barriers on the curves, 8 were under 0.1 eV, and the rest were 0.12 to 2.3 eV. So a high barrier or a small cross-section here doesn't show that the real capture is slow."}, "known_error": "A random sample, of 69 levels of 25 defects, was repeated in HSE06 in a cell about twice as large, at one k-point. In gaps over 2 eV the levels moved by 0.3% of the gap on average, the relaxation energies by 1.5% of their mean and the barriers by 5% of theirs. In narrower gaps those were 1.3%, 7% and 27%, the last mostly in a few cases. Cross-sections typically moved under twofold, but at worst by over 10⁵ (in Ge). By the later, fuller set of those repeats, about one in nine distances between the minima, and one in seven Huang–Rhys factors, moved by 10% or more. Searching 26 crossings in all coordinates changed their barriers by about 20% of their mean, and lowered 5 by over 0.1 eV. In a small cell, VASP's HSE06 repeated 172 sums of the two relaxation energies to 0.3% of their mean in the wider gaps, and to 0.5% in the narrower. In one more it ended in another electronic state, and was 55% higher. A barrier that rests on an extended curve is rough. Searching 61 defects again, with three times the random moves, found a lower state at 7 of their 183 stable charges (4%).", "definitions": "Q is the mass-weighted distance along the straight line from the higher charge's minimum (x = 0) to the lower's (x = 1). A charge's relaxation energy is its energy at the other's structure above its own minimum. Its phonon energy is from the cell's curvature along Q about that minimum, and its Huang–Rhys factor counts the phonons in its relaxation. A barrier on the curves is the least classical energy at which the two states meet, with the carrier at its band's edge. Tunnelling or a crossing off the line can make a real activation energy far lower, and a repulsive centre's field adds to it. Marcus's is (released − λ)²/4λ, for the mean relaxation energy λ, where the two are within twofold. A capture is inverted if it releases more than the final charge's relaxation energy. Light's energies are vertical ones, between the level and that band's edge. They're given where they lie in the gap and both charges keep the carrier on the defect, and don't show that it glows. A width is at half height, for a Gaussian. It takes one vibration along the line for all those in the cell, and so is narrower than they would give wherever soft and stiff ones both take part. A cross-section is for direct capture by many phonons alone, into one final structure, and is the coefficient over √(3kT/m), with the density-of-states mass. It leaves out capture through excited or hydrogen-like states, other vibrations, Auger capture and light, so a real one can be far larger. The carrier is taken to be in its band, though many oxides trap holes by themselves. A host's atom between the sites, with an empty site beside it, has sometimes just swung aside by about 1 Å, with its bonds whole. A small v is a vacancy.", "notes_with_values_in_HSE06_unless_they_name_another_method": ["Some of these results are doubtful; see the notes after them."], "band_gap_eV": {"HSE06": 7.82, "DD-r²SCAN": 10.58, "HISS": 8.97, "r²SCAN": 6.61}, "level_above_valence_band_eV": {"HSE06": 5.7, "DD-r²SCAN": 7.59, "HISS": 6.62, "r²SCAN": 4.67}, "distance_between_the_minima_u½Å": {"HSE06": 5.33, "DD-r²SCAN": 5.6, "HISS": 5.52, "r²SCAN": 5.34}, "longest_move_of_an_atom_Å": {"HSE06": 0.66, "DD-r²SCAN": 0.7, "HISS": 0.69, "r²SCAN": 0.67}, "part_of_each_relaxation_energy_from_ions_beyond_the_cell_eV": 0.33, "states": [{"charge": 1, "net_spin_μB": 0, "structure_in_HSE06": "One Ge lies on a 4-fold site of Si, with 4 O at 1.71 to 1.79 Å. Those two atoms are 3.13 Å apart.", "relaxation_energy_eV": {"HSE06": 2.79, "DD-r²SCAN": 3.13, "HISS": 3.07, "r²SCAN": 2.67}, "phonon_energy_meV": {"HSE06": 29, "DD-r²SCAN": 29, "HISS": 29, "r²SCAN": 28}, "Huang_Rhys_factor": {"HSE06": 88.0, "DD-r²SCAN": 98.0, "HISS": 96.0, "r²SCAN": 85.0}}, {"charge": 0, "net_spin_μB": 1, "structure_in_HSE06": "One Ge lies on a 4-fold site of Si, with 4 O at 1.78 to 2.12 Å. One P lies on a 4-fold site of Si, with 4 O at 1.48 to 1.55 Å. Those two atoms are 3.17 Å apart.", "relaxation_is_a_rough_one_from_an_extended_curve_in": "HSE06, DD-r²SCAN, HISS and r²SCAN", "relaxation_energy_eV": {"HSE06": 2.11, "DD-r²SCAN": 3.11, "HISS": 2.96, "r²SCAN": 2.34}, "phonon_energy_meV": {"HSE06": 30, "DD-r²SCAN": 32, "HISS": 31, "r²SCAN": 30}, "Huang_Rhys_factor": {"HSE06": 61.0, "DD-r²SCAN": 91.0, "HISS": 86.0, "r²SCAN": 70.0}}], "electron_capture": {"reaction": "Ge_Si–P_Si(+1) + e⁻ → Ge_Si–P_Si(0)", "centre": "attractive", "energy_released_eV": {"HSE06": 2.13, "DD-r²SCAN": 2.99, "HISS": 2.36, "r²SCAN": 1.93}, "barrier_rests_on_an_extended_curve_in": "HSE06, DD-r²SCAN, HISS and r²SCAN", "barrier_on_the_curves_eV": {"HSE06": 0.0, "DD-r²SCAN": 0.0, "HISS": 0.04, "r²SCAN": 0.03}, "Marcus's_barrier_eV": {"HSE06": 0.01, "DD-r²SCAN": 0.0, "HISS": 0.04, "r²SCAN": 0.03}, "absorbed_light_that_frees_the_carrier_eV": {"HSE06": 4.91, "DD-r²SCAN": 6.12, "HISS": 5.42, "r²SCAN": 4.61}, "doubts_on_the_cross_section": "A value over 8.7e-14 cm² passes what s-wave scattering allows at 300 K, so it only shows that the capture is very fast.", "direct_multiphonon_cross_section_at_300_K_cm²": {"HSE06": 7.3e-12, "DD-r²SCAN": 5.2e-12, "HISS": 1.4e-12, "r²SCAN": 2.6e-12}, "its_range_among_the_hybrids_in_decades": 0.7, "in_HSE06": {"coupling_eV_per_u½Å": 0.082, "coupling_taken_at": "Ge_Si–P_Si(0)", "Sommerfeld_factor_at_300_K": 25.0, "coefficient_at_300_K_cm³_per_s": 0.00012, "cross_section_cm²": {"150 K": 1.6e-11, "450 K": 4.5e-12}, "its_activation_energy_near_300_K_eV": -0.03}}, "hole_capture": {"reaction": "Ge_Si–P_Si(0) + h⁺ → Ge_Si–P_Si(+1)", "centre": "neutral", "energy_released_eV": {"HSE06": 5.7, "DD-r²SCAN": 7.59, "HISS": 6.62, "r²SCAN": 4.67}, "barrier_on_the_curves_eV": {"DD-r²SCAN": "over 2.5"}, "Marcus's_barrier_eV": {"HSE06": 1.08, "DD-r²SCAN": 1.6, "HISS": 1.08, "r²SCAN": 0.47}, "emitted_light_eV": {"HSE06": 2.91, "DD-r²SCAN": 4.46, "HISS": 3.55, "r²SCAN": 2.0}, "its_width_at_0_K_eV": {"HSE06": 0.71, "DD-r²SCAN": 0.74, "HISS": 0.74, "r²SCAN": 0.69}, "no_cross_section": "No usable electron–phonon coupling was obtained."}, "agreement_between_methods": {"the_level_lies": {"in the gap's upper half": "HSE06, DD-r²SCAN, HISS and r²SCAN"}, "the_lower_barrier_on_the_curves_is": {"the electron's": "HSE06, DD-r²SCAN, HISS and r²SCAN"}, "the_electron's_capture_is": {"inverted": "HSE06", "not inverted": "DD-r²SCAN, HISS and r²SCAN"}, "the_hole's_capture_is": {"inverted": "HSE06, DD-r²SCAN, HISS and r²SCAN"}, "range_of_λ_among_the_hybrids_as_percent_of_its_mean": 23}, "atoms_in_HSE06": {"orbital_that_takes_the_carrier": "By Löwdin's projections at x = 0.5 and one k-point, which can make like atoms differ, it has 51% on Ge1 (mostly s), 13% on O5 (mostly p) and 11% on O2 (mostly p), and 1% on the half of the atoms that is furthest from the defect.", "bonds_and_near_distances_that_change_most_Å_from_+1_to_0": ["O2–Ge1 1.789 → 2.122", "O5–Ge1 1.707 → 1.833", "O7–Ge1 1.711 → 1.783", "O6–Ge1 1.707 → 1.777", "O2–P1 1.525 → 1.482", "O6–Si1 1.630 → 1.597"], "columns": "atom | place at x = 0, in Å from the defect's middle | move to x = 1, in Å | moments at x = 0 and 1, in μB | Bader charges likewise", "nearest_atoms": ["Ge1 | -1.27 0.12 -0.91 | 0.19 -0.10 -0.10 | 0.00 0.47 | 2.65 2.01", "P1 | 1.27 -0.12 0.91 | 0.04 0.12 0.16 | 0.00 0.03 | 3.95 3.92", "O2 | 0.35 0.38 -0.20 | 0.04 0.47 0.47 | 0.00 0.14 | -1.50 -1.50", "O3 | 2.64 -0.39 0.30 | -0.03 0.02 0.02 | 0.00 0.00 | -1.63 -1.64", "O4 | 1.35 0.94 2.01 | 0.30 -0.18 0.36 | 0.00 0.01 | -1.63 -1.64", "O5 | -1.17 -1.05 -2.15 | -0.30 -0.15 -0.18 | 0.00 0.17 | -1.48 -1.48", "O6 | -1.75 1.63 -1.54 | -0.04 -0.07 0.00 | 0.00 0.05 | -1.48 -1.51", "Si1 | -2.71 2.15 -2.74 | 0.01 -0.04 0.02 | 0.00 0.01 | 3.35 3.34"]}, "curves_in_HSE06": {"columns": "x | Q in u½Å | the cell's energy in eV above its own minimum, of Ge_Si–P_Si(+1) | of Ge_Si–P_Si(0). Brackets mark a point that the curve leaves out, as one charge's electrons are changing their state there or before it, and a dash one that wasn't obtained.", "points": ["-0.86 | -4.58 | 2.653 | (4.322)", "-0.66 | -3.51 | 1.436 | (3.173)", "-0.45 | -2.39 | 0.621 | (2.396)", "-0.23 | -1.21 | 0.151 | (1.917)", "0.00 | 0.00 | 0.000 | (1.643)", "0.17 | 0.89 | 0.077 | 1.433", "0.33 | 1.78 | 0.300 | 1.097", "0.50 | 2.66 | 0.659 | 0.689", "0.67 | 3.55 | 1.145 | 0.327", "0.83 | 4.44 | 1.746 | 0.085", "1.00 | 5.33 | 2.454 | 0.000", "1.22 | 6.47 | 3.519 | 0.148", "1.43 | 7.63 | 4.756 | 0.603", "1.66 | 8.83 | 6.210 | 1.401", "1.89 | 10.08 | 7.936 | 2.600"]}, "host_crystal": {"primitive_cell_Å": ["4.9192 0.0000 0.0000", "-2.4596 4.2602 0.0000", "0.0000 0.0000 5.4160"], "supercell_matrix": [[-2, 1, 0], [-2, -3, 0], [2, 1, 2]], "nearest_image_Å": 13, "means_over_directions_in_r²SCAN": {"optical_permittivity": 2.4, "static_permittivity": 4.5, "mean_longitudinal_optical_phonon_meV": 124}, "masses_of_one_band_and_valley_in_HSE06": {"electron": {"density_of_states": 0.49, "harmonic_mean": 0.49}, "hole": {"density_of_states": 4.2, "harmonic_mean": 3.0}}}, "notes_on_the_results": {"notes_with_values_in_HSE06_unless_they_name_another_method": ["Ge_Si–P_Si(0) is never the lowest charge (a negative U), by at least 0.10 eV: +1 and -1 are equal at 5.60 eV from the valence band's edge.", "In HSE06, DD-r²SCAN, HISS and r²SCAN an atom moves by over 0.6 Å, so one straight vibration describes the change only roughly.", "In DD-r²SCAN and HISS the curves leave out one or more points at or between the minima, from where the energy or slope breaks from their trend, so barriers beyond that are less sure.", "A level that involves a strongly relaxed state can depend on the cell. "]}, "run_times": ["HSE06 relaxation and search for lower electronic states in our DFT code, 3 runs (144 atoms): 17 to 21 s each on one H100.", "HSE06 in our DFT code: both charges' relaxations, the points of both curves, and the searches for lower electronic states (144 atoms): 146 s on one H100.", "HSE06 relaxation of the perfect supercell, and band edges in the primitive cell, in our DFT code (144 atoms): 15 s on one H200.", "HSE06 electron–phonon couplings with the band edges in our DFT code (144 atoms): 109 s on one H100.", "DD-r²SCAN in our DFT code: both charges' relaxations, the points of both curves, and the searches for lower electronic states (144 atoms): 218 s on one H100.", "DD-r²SCAN relaxation of the perfect supercell, and band edges in the primitive cell, in our DFT code (144 atoms): 14 s on one H200.", "HISS in our DFT code: both charges' relaxations, the points of both curves, and the searches for lower electronic states (144 atoms): 262 s on one H100.", "HISS relaxation of the perfect supercell, and band edges in the primitive cell, in our DFT code (144 atoms): 24 s on one H200.", "r²SCAN in our DFT code: both charges' relaxations, the points of both curves, and the searches for lower electronic states (144 atoms): 530 s on 32 vCPUs (Intel Xeon 6975P-C).", "r²SCAN relaxation of the perfect supercell, and band edges in the primitive cell, in our DFT code (144 atoms): 10 s on 32 vCPUs (AMD EPYC)."]}